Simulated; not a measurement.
{"formula": "NbCo3B2", "space_group": "P6/mmm", "property": "orbital make-up of the electronic states", "method": {"name": "r²SCAN, with Löwdin's projections of the states", "program": "our DFT code", "known_error": "In our tests on 61 crystals, our DFT code and VASP agreed within 0.05 eV on a centre and 1 point on a share nine times in ten, but another choice of orbitals often changes a share by 10 to 60% of itself, and typically moves a centre by 0.1 eV, or by 0.3 for an early metal's d and 0.7 for a metal's p."}, "notes": ["Our DFT code projects the states on free atoms' orbitals, made orthogonal by Löwdin's method, and our own script averages over energy, so counts and shares are approximate.", "A shell's centre is the mean energy of the middle 80% of its filled states, over all its element's atoms, and its marks are the means around their 10% and 90% points. Its count includes its share of the bonds, so a formally empty shell has one too.", "Energies are from the Fermi level, and states are counted down to −12 eV, or −17 for Nb 4d and B 2p. A shell may have gaps between its marks, so its centre is a mean and needn't be a level. Weight in a distant band can pull a mark far out, and the centre too.", "Densities of states are of both spins, and are converged to about 5%, except beside narrow peaks and in dips. Those at the Fermi level are averaged over about 0.1 eV, so beside a steep edge they take in its tail.", "The rest of the states lies in shells that aren't named, such as most elements' outer s, or in no orbital, as between the atoms. Most metals' empty p shells aren't projected on, so their neighbours' counts and shares take in part of that weight.", "The remaining notes are on the crystal's structure and ground state.", "r²SCAN puts the magnetic metals Cr, Fe and Co too low in energy beside many of their compounds, so one that has been made can seem unstable, most of all where that element is among its competing phases."], "structure": {"cell": {"a": 4.797, "c": 2.924}, "sites": [["Nb", "1a", 0, 0, 0], ["Co", "3g", 0.5, 0, 0.5], ["B", "2c", "1/3", "2/3", 0]], "relaxed_in": "r²SCAN", "starting_structure": "a calculated one from the Alexandria database"}, "values": {"filled_shells": {"Nb 4d": {"electrons_per_atom": 4.1, "centre_eV": -2.99, "lower_mark_eV": -6.5, "upper_mark_eV": -0.6}, "Co 3d": {"electrons_per_atom": 7.8, "centre_eV": -2.57, "lower_mark_eV": -5.2, "upper_mark_eV": -0.8}, "B 2p": {"electrons_per_atom": 2.6, "centre_eV": -4.74, "lower_mark_eV": -7.6, "upper_mark_eV": -2.1}}, "states_at_the_fermi_level_per_eV_per_atom": 0.44, "mean_states_per_eV_per_atom_in_ranges_from_the_fermi_level": {"−1.5 to 0 eV": 0.91, "−0.3 to 0 eV": 0.47, "0 to 0.3 eV": 0.47, "0 to 1.5 eV": 0.65}, "shares_at_the_fermi_level_percent": {"Co 3d": 60, "Nb 4d": 23, "B 2p": 10, "the rest": 7}, "states_at_the_fermi_level_per_eV_per_atom_of_its_element": {"Nb 4d": 0.6, "Co 3d": 0.52, "B 2p": 0.13}}, "ground_state": {"method": "r²SCAN", "program": "our DFT code", "energy_above_hull_meV_per_atom": 98, "magnetic_order": "none"}, "notes_on_the_results": {"notes": ["Within 1.5 eV of the Fermi level the density of states, per eV and atom and averaged over about 0.1 eV, is highest (1.43) at −0.95 eV. Within 1.5 eV of the Fermi level it is lowest (0.39) at +1.35 eV."]}, "run_times": {"this_property": ["Our DFT code, r²SCAN single point with density of states (6 atoms, 972 k-points, 5,632-point k-mesh for the density of states): 36 s on 4 vCPUs (Intel Xeon)."]}}